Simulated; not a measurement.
{"formula": "Bi2O2(TeO3)", "space_group": "Aem2", "property": "quasiparticle band gap", "method": {"name": "G₀W₀ from r²SCAN, without phonons or spin–orbit coupling, but for the values that name the coupling", "program": "dft", "known_error": "In our tests on nine simple compounds of Tl, Pb or Bi, G₀W₀ from r²SCAN was 0.3 eV too wide on average with spin–orbit coupling."}, "notes": ["For the gap with spin–orbit coupling, each band edge is moved as the coupling moves it in r²SCAN.", "Excitons absorb light below this gap: by some tens of meV in a covalent semiconductor, by up to several tenths of an eV in an oxide, and by 1 to 4 eV where molecular ions or separate groups, such as NO₂⁻ or VO₄³⁻, hold them.", "The DFT code gives the quasiparticle levels, and our own scripts extrapolate them in plane waves and k-points and interpolate them onto a denser mesh of k-points.", "Coordinates of k are in the reciprocal axes of the conventional cell."], "structure": {"cell": {"a": 11.542, "b": 16.442, "c": 5.497}, "sites": [["Bi", "4c", 0.1208, 0.25, 0], ["Bi", "4c", 0.3763, 0.25, 0.4822], ["Bi", "8d", 0.1088, 0.085, 0.4682], ["Te", "8d", 0.3685, 0.0797, 0.9602], ["O", "4a", 0, 0, 0.2671], ["O", "4c", 0.2095, 0.25, 0.3492], ["O", "8d", 0.0186, 0.1606, 0.1884], ["O", "8d", 0.2349, 0.0454, 0.1216], ["O", "8d", 0.2965, 0.1593, 0.7682], ["O", "8d", 0.4336, 0.1449, 0.2061]], "relaxed_in": "r²SCAN+rVV10", "starting_structure": "a measured one from the Crystallography Open Database"}, "values": {"band_gap_eV": 3.6, "gap_type": "direct", "valence_top_at": "zone-boundary point k = (0.5, 1, 0)", "conduction_bottom_at": "zone-boundary point k = (0.5, 1, 0)", "least_direct_gap_eV": 3.6, "numerical_error_eV": 0.08, "quasiparticle_weight_at_valence_top": 0.77, "quasiparticle_weight_at_conduction_bottom": 0.81, "gap_between_the_same_states_in_r²SCAN_eV": 2.51, "gap_between_the_same_states_with_bare_exchange_eV": 9.3, "band_gap_with_spin_orbit_eV": 3.53, "least_direct_gap_with_spin_orbit_eV": 3.53}, "measured": ["Measured: band gap 3.21 eV."], "ground_state": {"method": "r²SCAN+rVV10", "program": "dft", "energy_above_hull_meV_per_atom": 0, "band_gap_eV": 2.48, "band_gap_with_spin_orbit_eV": 2.41, "magnetic_order": "none"}, "notes_on_the_results": {"notes": ["G₀W₀ starts from r²SCAN without rVV10, whose gap on this structure is 2.51 eV.", "On 12 k-points, with the screening and the empty bands cut off at 100 eV, G₀W₀'s gap is an unconverged 3.22 eV. Extrapolating the mesh, from 6 and 12 points, changes that by 0.00 eV. Extrapolating the basis, by runs with harder PAW files and cutoffs of up to 260 eV on a coarser mesh, and by a remainder that is fitted to higher cutoffs in small cells, changes it by +0.38 eV. The numerical error is about ±0.08 eV, mostly from the basis."]}, "run_times": {"this_property": ["G₀W₀@r²SCAN quasiparticle energies with their ground state, 3 runs (32 atoms): from 41 s (3 k-points, 1,458 bands, 105 eV screening cutoff) to 89 s (12 k-points, 1,336 bands, 100 eV screening cutoff) on 16 vCPUs (AMD EPYC), summing to 2.9 min.", "G₀W₀@r²SCAN quasiparticle energies with their ground state (32 atoms, 3 k-points, 1,336 bands, 100 eV screening cutoff): 62 s on 4 vCPUs (AMD EPYC).", "G₀W₀@r²SCAN quasiparticle energies with their ground state, 2 runs (32 atoms, 3 k-points): 63 s (2,694 bands, 165 eV screening cutoff) and 5.2 min (5,149 bands, 260 eV screening cutoff) on 60 vCPUs.", "r²SCAN+rVV10 single point with band energies, 2 runs (32 atoms, 24 k-points): 21 s (bands at 1 k-point) and 44 s (bands at 4 k-points) on 4 vCPUs.", "r²SCAN single point (32 atoms, 24 k-points): 40 s on 4 vCPUs (Intel Xeon 6975P-C).", "r²SCAN single point (32 atoms, 96 k-points): 19 s on 16 vCPUs (AMD EPYC).", "r²SCAN single point with band energies, 3 runs (32 atoms, 24 k-points): from 32 s (bands at 1 k-point) to 1.9 min (bands at 28 k-points) on 4 vCPUs (Intel Xeon), summing to 3.3 min.", "r²SCAN+SOC single point with band energies (32 atoms, 24 k-points, with a search for the band edges over many further k-points): 68 s on 16 vCPUs (AMD EPYC).", "Together these used 7.8 vCPU-hours."]}}